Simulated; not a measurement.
{"formula": "Ba2ZnSi", "space_group": "P2_1/m", "property": "electric field gradients and quadrupole couplings", "method": {"name": "r²SCAN", "program": "dft", "known_error": "In our tests on 74 crystals, 83 quadrupole couplings of various elements lay typically 10% from the measured ones, and within 25% four times in five, though small ones can be far off."}, "notes": ["The gradients are for atoms at rest. Vzz is the tensor's principal value of largest size. A coupling is the size of eQVzz/h, for the isotope's tabulated quadrupole moment Q (Stone, IAEA, INDC(NDS)-0833, 2021). A site's number counts its element's sites in the structure's order."], "caution": "Some of these results are doubtful; see the notes after them.", "values": {"sites": {"Ba1": {"Vzz_1e21_V_per_m2": -2.05, "asymmetry": 0.82, "isotope": "137Ba", "quadrupole_coupling_size_MHz": 11.7, "highest_NQR_line_MHz": 6.48}, "Ba2": {"Vzz_1e21_V_per_m2": -4.29, "asymmetry": 0.26, "isotope": "137Ba", "quadrupole_coupling_size_MHz": 24.5, "highest_NQR_line_MHz": 12.4}, "Zn": {"Vzz_1e21_V_per_m2": 11.9, "asymmetry": 0.04, "Vzz_axis": "along c", "isotope": "67Zn", "quadrupole_coupling_size_MHz": 35.2, "highest_NQR_line_MHz": 10.5}, "Si": {"Vzz_1e21_V_per_m2": -1.28, "asymmetry": 0.29}}}, "structure": {"cell": {"a": 6.979, "b": 4.45, "c": 9.382, "beta": 110.03}, "sites": [["Ba", "2e", 0.2098, 0.25, 0.4217], ["Ba", "2e", 0.2255, 0.25, 0.935], ["Zn", "2e", 0.5894, 0.25, 0.7691], ["Si", "2e", 0.6221, 0.25, 0.2837]], "relaxed_in": "r²SCAN", "starting_structure": "a calculated one from the Alexandria database"}, "ground_state": {"method": "r²SCAN", "program": "dft", "energy_above_hull_meV_per_atom": 60, "magnetic_order": "none"}, "notes_on_the_results": {"notes": ["At Ba1, Ba2 and Si, a coarser mesh of k-points may change the gradient by up to a quarter, or by 0.04 × 10²¹ V/m² where it is small.", "Where the asymmetry is near 1, Vzz's sign and axis say little."]}, "run_times": {"this_property": ["r²SCAN single point with electric field gradients, 2 runs (8 atoms): 17 s (700 k-points) and 19 s (1,440 k-points) on 16 vCPUs (AMD EPYC)."]}}